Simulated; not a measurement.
{"formula": "LaCu4Al", "space_group": "P-6m2", "property": "relaxed structure and formation energy", "method": {"name": "r²SCAN", "program": "dft", "known_error": "On alloys and other crystals with few anions or none in our tests, it missed measured formation enthalpies by 0.05 eV per atom and volumes by 1.5% on average. Its competing phases and elements may have used any of our builds. Put on one zero, their energies agreed within 0.13 meV per atom in nine of ten, but about one magnetic run in fifty ended in another state."}, "notes": ["A learned potential took the relaxation's first steps, and DFT finished it. No distortion of lower symmetry was looked for, except any that an order of spins or orbitals brings, so the crystal may be unstable against one.", "The hull is built from a list of measured and predicted phases of these elements, in the same method. Most of those were relaxed by a learned potential and then loosely by DFT, which in a few left the potential's cell as it was.", "In our tests the cohesive energies of 22 transition metals missed by 0.4 eV per atom on average, and a compound carries its elements' errors in proportion.", "The states at the Fermi level are averaged over about 0.1 eV.", "A label such as Cu1 counts that element's sites, in the structure's order.", "The formation energy is relative to double hcp La, fcc Cu and fcc Al.", "The relaxed crystal is itself among the listed phases, one from the Materials Project."], "structure": {"cell": {"a": 5.322, "c": 3.983}, "sites": [["La", "1a", 0, 0, 0], ["Cu", "1c", "1/3", "2/3", 0], ["Cu", "3k", 0.4984, 0.5016, 0.5], ["Al", "1e", "2/3", "1/3", 0]], "relaxed_in": "r²SCAN", "before_relaxation": {"source": "a calculated one from the Alexandria database", "space_group": "P-6m2", "cell": {"a": 5.363, "c": 4.015}, "sites": [["La", "1a", 0, 0, 0], ["Cu", "1c", "1/3", "2/3", 0], ["Cu", "3k", 0.4989, 0.5011, 0.5], ["Al", "1e", "2/3", "1/3", 0]]}}, "values": {"formation_energy_eV_per_atom": -0.207, "energy_above_hull_meV_per_atom": 68, "cohesive_energy_eV_per_atom": 4.06, "band_gap_eV": 0.0, "states_at_fermi_level_per_eV_per_atom": 0.59, "unenhanced_sommerfeld_coefficient_mJ_per_K2_per_mol_of_atoms": 1.39, "density_g_per_cm3": 7.14, "volume_Å3_per_atom": 16.28, "magnetic_order": "none", "dimensions_of_bonding": 3, "is_polar": false, "nearest_neighbours_Å": {"Cu–Cu": 2.51, "Cu–Al": 2.52, "La–Cu": 3.07}, "neighbours": {"La": "15 Cu (3 at 3.07 and 12 at 3.32 Å), 3 Al at 3.07 Å and 2 La at 3.98 Å", "Cu1": "6 Cu at 2.51 Å, 3 La at 3.07 Å and 3 Al at 3.07 Å", "Cu2": "6 Cu (2 at 2.51, 2 at 2.64 and 2 at 2.69 Å), 2 Al at 2.52 Å and 4 La at 3.32 Å [icosahedron]", "Al": "9 Cu (6 at 2.52 and 3 at 3.07 Å) and 3 La at 3.07 Å"}, "shortest_distances_of_other_pairs_Å": {"Al–Al": 3.98}, "lowest_mixture_of_other_formulas": [{"formula": "La2Cu7Al3", "space_group": "P2/m", "share_of_atoms": 0.667, "formation_energy_eV_per_atom": -0.338, "structure_is_from": "the Materials Project"}, {"formula": "LaCu5", "space_group": "P6/mmm", "share_of_atoms": 0.333, "formation_energy_eV_per_atom": -0.137, "structure_is_from": "the Materials Project"}], "energy_above_that_mixture_meV_per_atom": 64}, "notes_on_the_results": {"notes": ["The crystal lies 68 meV per atom above another structure of this formula, one from the Materials Project in space group Cmmm. That structure has a formation energy of −0.276 eV per atom and 16.2 Å³ per atom, and is listed with 6 atoms in its primitive cell. On its own mesh of k-points, that structure's gap is zero in r²SCAN.", "No lower state came from starting with parallel or opposed spins."]}, "run_times": {"relaxation_and_ground_state": ["The learned potential PET-MAD, first guess at the structure, which DFT may not use (6 atoms): 14 s on 4 vCPUs (Intel Xeon).", "r²SCAN single point, 10 runs: from 6 s (6 atoms, 441 k-points, light settings) to 24 s (12 atoms, 245 k-points, spin-polarised, light settings) on 4 vCPUs (Intel Xeon), summing to 2.4 min.", "r²SCAN single point, 2 runs (12 atoms, spin-polarised, light settings): 24 s (240 k-points) and 34 s (216 k-points) on 16 vCPUs (Intel Xeon).", "r²SCAN relaxation, 2 runs (6 atoms): 27 s (490 k-points, 5 steps) and 35 s (1,053 k-points, 4 steps) on 4 vCPUs (Intel Xeon).", "r²SCAN single point with band energies (6 atoms, 640 k-points, bands at 202 k-points): 20 s on 4 vCPUs (Intel Xeon).", "Together these used 32 vCPU-minutes."]}}